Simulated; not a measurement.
{"formula": "Ba8As5Br", "space_group": "I-4", "property": "orbital make-up of the electronic states", "method": {"name": "r²SCAN+rVV10, with Löwdin's projections of the states", "program": "our DFT code", "known_error": "In our tests on 61 crystals, our DFT code and VASP agreed within 0.05 eV on a centre and 1 point on a share nine times in ten, but another choice of orbitals often changes a share by 10 to 60% of itself, and typically moves a centre by 0.1 eV, or by 0.3 for an early metal's d and 0.7 for a metal's p."}, "notes": ["Our DFT code projects the states on free atoms' orbitals, made orthogonal by Löwdin's method, and our own script averages over energy, so counts and shares are approximate.", "A shell's centre is the mean energy of the middle 80% of its filled states, over all its element's atoms, and its marks are the means around their 10% and 90% points. Its count includes its share of the bonds, so a formally empty shell has one too.", "Energies are from the valence-band top, and states are counted down to −17 eV. A shell may have gaps between its marks, so its centre is a mean and needn't be a level. Weight in a distant band can pull a mark far out, and the centre too.", "The shares of the highest filled and the lowest empty state are means over any states that are degenerate with them. Those within 0.3 eV can differ, since a flatter band nearby can outweigh that state.", "The rest of the states lies in shells that aren't named, such as most elements' outer s, or in no orbital, as between the atoms. Most metals' empty p shells aren't projected on, so their neighbours' counts and shares take in part of that weight.", "The empty d shell of Ba is projected on for the shares, and not for the counts.", "The d shell of Ba is wide enough to take in part of the neighbours' states, so its weight in the filled states can be too high.", "These states are calculated without spin–orbit coupling, which would split Ba 5p and Br 4p.", "The remaining notes are on the crystal's structure and ground state.", "The gap in r²SCAN+rVV10 is typically 20 to 30% too narrow, by our tests."], "structure": {"cell": {"a": 9.96, "c": 9.918}, "sites": [["Ba", "8g", 0.0679, 0.3122, 0.9346], ["Ba", "8g", 0.0768, 0.1695, 0.3076], ["As", "2a", 0, 0, 0], ["As", "8g", 0.1305, 0.2461, 0.6229], ["Br", "2c", 0, 0.5, 0.25]], "relaxed_in": "r²SCAN+rVV10", "starting_structure": "a calculated one, made by putting other elements into a structure from the Materials Project or the Crystallography Open Database and relaxing it with the learned potential PET-OMat"}, "values": {"filled_shells": {"Ba 5p": {"electrons_per_atom": 6.0, "centre_eV": -13.22, "lower_mark_eV": -13.7, "upper_mark_eV": -12.8}, "As 4s": {"electrons_per_atom": 1.8, "centre_eV": -8.76, "lower_mark_eV": -9.7, "upper_mark_eV": -8.6}, "As 4p": {"electrons_per_atom": 5.0, "centre_eV": -0.83, "lower_mark_eV": -1.6, "upper_mark_eV": -0.3}, "Br 4p": {"electrons_per_atom": 5.8, "centre_eV": -4.83, "lower_mark_eV": -4.9, "upper_mark_eV": -4.8}}, "shares_within_0.3_eV_of_the_valence_band_top_percent": {"As 4p": 74, "Ba 5d": 20, "the rest": 5}, "shares_within_0.3_eV_of_the_conduction_band_bottom_percent": {"Ba 5d": 91, "As 4p": 3, "As 4s": 1, "the rest": 5}, "shares_of_the_highest_filled_state_percent": {"As 4p": 84, "Ba 5d": 10, "Br 4p": 1, "the rest": 5}, "shares_of_the_lowest_empty_state_percent": {"Ba 5d": 94, "As 4s": 1, "As 4p": 1, "the rest": 5}}, "ground_state": {"method": "r²SCAN+rVV10", "program": "our DFT code", "energy_above_hull_meV_per_atom": 0, "magnetic_order": "none"}, "notes_on_the_results": {"notes": ["The highest energy at which Ba 5p holds most of the states is −12.85 eV, and the next band begins 3.65 eV above that."]}, "run_times": {"this_property": ["Our DFT code, r²SCAN+rVV10 single point with density of states, 2 runs (14 atoms, 4×4×4 k-mesh, 8×8×8 k-mesh for the density of states): 50 to 52 s each on 16 vCPUs (AMD EPYC).", "Of these, the runs added for the analysis of the shells (methods run: r²SCAN+rVV10) used 14 vCPU-minutes.", "Of these, the runs added for the analysis of the band edges (methods run: r²SCAN+rVV10) used 13 vCPU-minutes.", "A calculation may also rest on runs that weren't added for it."]}}